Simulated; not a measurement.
{"formula": "W2NCl8", "space_group": "P-1", "property": "phonon spectrum", "method": {"name": "harmonic phonons by finite displacements in r²SCAN+U+rVV10", "program": "The DFT code for the forces and phonopy 4.13 for the interpolation, with our own scripts for the force constants and sums", "known_error": "In our tests of r²SCAN on magnetic insulators, mostly with a U, the highest optical frequency at Γ, without any longitudinal shift, was typically 1% from the measured one and at worst 35% (17 crystals), and the entropy, which lacks the spins' part, up to 22% too low (4)."}, "notes": ["The force constants are from frozen waves at 8 distinct wavevectors, on a superlattice that is at least 12 Å across.", "The LO–TO splitting is from Born charges and ε∞ found by perturbation theory with PBEsol+U, on the crystal as relaxed in PBEsol+U, with a U of 6.2 eV on W, so the longitudinal modes and the highest frequency are less sure than the rest.", "The optical frequencies at Γ are without the shift of the longitudinal modes.", "The sums over the modes are given whether or not the crystal survives to each temperature, and leave out anharmonicity, thermal expansion and the spins' part.", "An instability between the calculated wavevectors could be missed, as could a weak one to a uniform strain.", "The Debye temperature is that of a Debye spectrum with the same mean frequency, and can lie far from the usual one, which rests on the sound waves.", "Wavevectors q are in the reciprocal axes of the conventional cell.", "The values leave out spin–orbit coupling.", "The remaining notes are on the crystal's structure and ground state.", "r²SCAN+U+rVV10 can choose the wrong magnetic order, or give one to a crystal that really has none."], "caution": "Some of these results are doubtful; see the notes after them.", "structure": {"cell": {"a": 6.237, "b": 6.308, "c": 6.953, "alpha": 89.76, "beta": 98.73, "gamma": 97.11}, "sites": [["W", "2i", 0.0528, 0.904, 0.7678], ["N", "1a", 0, 0, 0], ["Cl", "2i", 0.1128, 0.8036, 0.4129], ["Cl", "2i", 0.218, 0.6142, 0.8758], ["Cl", "2i", 0.2803, 0.2954, 0.3115], ["Cl", "2i", 0.3791, 0.1144, 0.7767]], "relaxed_in": "r²SCAN+U+rVV10 (U = 3 eV on W)", "starting_structure": "a calculated one from the Materials Project"}, "values": {"has_imaginary_modes": false, "highest_frequency_cm-1": 707, "optical_frequencies_at_gamma_cm-1": [69, 75, 85, 90, 92, 94, 102, 109, 113, 124, 137, 151, 161, 171, 183, 204, 208, 216, 254, 262, 278, 341, 353, 357, 360, 374, 380, 394, 396, 687], "highest_longitudinal_frequency_at_gamma_cm-1": 707, "frequencies_at_zone_boundary_cm-1": {"q = (0, 0, 1/2)": [20, 21, 45, 49, 64, 68, 93, 97, 104, 108, 117, 121, 138, 145, 145, 153, 169, 203, 204, 209, 219, 267, 271, 273, 349, 353, 355, 368, 375, 379, 392, 397, 701], "q = (1/2, 0, 0)": [21, 28, 42, 64, 82, 84, 91, 94, 95, 97, 109, 112, 125, 144, 151, 157, 168, 182, 200, 211, 218, 254, 262, 278, 338, 359, 361, 365, 376, 392, 394, 407, 687], "q = (0, 1/2, 0)": [23, 26, 44, 59, 80, 86, 92, 94, 95, 98, 107, 110, 124, 138, 152, 162, 175, 183, 200, 206, 217, 254, 266, 278, 341, 354, 361, 364, 378, 389, 395, 404, 688], "q = (1/2, 0, 1/2)": [26, 32, 44, 50, 65, 71, 90, 94, 103, 111, 118, 121, 135, 144, 147, 157, 169, 201, 201, 206, 220, 252, 273, 273, 344, 359, 359, 376, 380, 387, 393, 395, 692], "q = (0, 1/2, 1/2)": [27, 36, 44, 54, 63, 68, 86, 98, 103, 106, 117, 121, 138, 142, 152, 158, 170, 201, 202, 205, 220, 255, 271, 276, 343, 355, 359, 375, 378, 385, 395, 396, 694], "q = (1/2, 1/2, 1/2)": [32, 40, 48, 54, 69, 70, 81, 99, 101, 111, 116, 119, 133, 143, 157, 158, 168, 198, 200, 203, 221, 248, 274, 276, 350, 363, 364, 373, 379, 381, 393, 394, 692], "q = (1/2, 1/2, 0)": [34, 45, 50, 53, 79, 86, 89, 96, 97, 102, 108, 109, 125, 145, 152, 159, 172, 181, 196, 208, 218, 254, 267, 279, 339, 359, 368, 371, 381, 388, 393, 397, 688]}, "dispersion_cm-1": {"(ζ, 0, 0)": {"ζ = 0": [0, 0, 0, 69, 75, 86, 90, 92, 94, 102, 109, 113, 124, 138, 151, 161, 174, 183, 204, 208, 216, 254, 263, 278, 342, 353, 357, 370, 377, 392, 396, 403, 688], "ζ = 1/4*": [13, 19, 30, 67, 76, 85, 90, 93, 97, 98, 110, 114, 124, 141, 152, 158, 171, 183, 202, 210, 217, 254, 262, 278, 340, 356, 359, 368, 376, 392, 395, 405, 687], "ζ = 1/2": [21, 28, 42, 64, 82, 84, 91, 94, 95, 97, 109, 112, 125, 144, 151, 157, 168, 182, 200, 211, 218, 254, 262, 278, 338, 359, 361, 365, 376, 392, 394, 407, 687]}, "(0, ζ, 0)": {"ζ = 0": [0, 0, 0, 69, 75, 86, 91, 92, 94, 102, 109, 113, 124, 140, 151, 161, 172, 183, 204, 208, 216, 254, 265, 278, 343, 353, 357, 364, 379, 389, 396, 404, 688], "ζ = 1/4*": [14, 17, 31, 65, 76, 87, 91, 93, 95, 101, 108, 112, 124, 138, 152, 162, 174, 182, 202, 207, 217, 254, 266, 278, 342, 353, 359, 364, 379, 389, 396, 404, 688], "ζ = 1/2": [23, 26, 44, 59, 80, 86, 92, 94, 95, 98, 107, 110, 124, 138, 152, 162, 175, 183, 200, 206, 217, 254, 266, 278, 341, 354, 361, 364, 378, 389, 395, 404, 688]}, "(0, 0, ζ)": {"ζ = 0": [0, 0, 0, 69, 75, 85, 91, 94, 100, 109, 113, 124, 135, 139, 151, 161, 171, 200, 204, 208, 216, 254, 270, 278, 352, 353, 357, 360, 376, 380, 395, 396, 707], "ζ = 1/4*": [16, 18, 38, 59, 67, 71, 93, 97, 108, 112, 115, 122, 126, 139, 154, 157, 170, 200, 204, 209, 218, 261, 271, 276, 351, 353, 355, 365, 375, 380, 393, 397, 704], "ζ = 1/2": [20, 21, 45, 49, 64, 68, 93, 97, 104, 108, 117, 121, 138, 145, 145, 153, 169, 203, 204, 209, 219, 267, 271, 273, 349, 353, 355, 368, 375, 379, 392, 397, 701]}}, "density_of_states": {"bin_width_cm-1": 40, "percent_of_modes": [7, 11, 18, 13, 7, 8, 9, 0, 7, 16, 1, 0, 0, 0, 0, 0, 0, 3]}, "mean_frequency_cm-1": 211, "mean_frequency_by_element_cm-1": {"W": 148, "N": 463, "Cl": 196}, "debye_temperature_of_the_mean_frequency_K": 405, "widest_gap_cm-1": 280, "branch_groups": [{"branches": 21, "range_cm-1": [0, 221], "kinetic_energy_percent": {"Cl": 79, "W": 20}}, {"branches": 3, "range_cm-1": [248, 279], "kinetic_energy_percent": {"Cl": 70, "W": 30}}, {"branches": 8, "range_cm-1": [338, 407], "kinetic_energy_percent": {"Cl": 66, "N": 23, "W": 10}}, {"branches": 1, "range_cm-1": [687, 707], "kinetic_energy_percent": {"N": 96}}], "zero_point_energy_meV_per_atom": 39.3, "vibrational_free_energy_meV_per_atom": {"50 K": 38, "100 K": 34, "200 K": 15, "298 K": -15, "600 K": -145, "1000 K": -376}, "vibrational_entropy_J_per_K_mol_atoms": {"50 K": 5.1, "100 K": 12.3, "200 K": 24.2, "298 K": 32.7, "600 K": 49.0, "1000 K": 61.5}, "isochoric_heat_capacity_J_per_K_mol_atoms": {"50 K": 7.4, "100 K": 13.8, "200 K": 20.0, "298 K": 22.3, "600 K": 24.2, "1000 K": 24.7}, "isochoric_specific_heat_at_298_K_J_per_g_K": 0.369, "mean_on_site_force_constant_N_per_m": {"W": 394, "N": 202, "Cl": 107}, "rms_displacement_along_one_axis_at_298_K_Å": null, "rms_displacement_along_one_axis_at_0_K_Å": null, "rms_displacement_by_axis_at_298_K_Å": null}, "ground_state": {"method": "r²SCAN+U+rVV10", "program": "dft", "energy_above_hull_meV_per_atom": 40, "magnetic_order": "ferromagnetic", "kind_of_order_is_decided_in_this_method": false}, "notes_on_the_results": {"notes": ["No mode is imaginary at the wavevectors that were calculated. Between them the interpolation dips to 8i cm⁻¹ in a few modes, which is probably its own error. Calculated directly at q = (1/6, 1/6, 0), where it gave 8i, the lowest mode is 18 cm⁻¹.", "The zone's boundary is listed only where a wave doubles the cell. The softest mode there has 50% of its kinetic energy on Cl and 45% on W. N moves furthest.", "The displacements are unsettled and may be far off, and the sums at 50 to 200 K are less sure than the rest, since they rest on the longest waves, which the interpolation makes too soft.", "The forces are those of its calculated ferromagnetic order at 0 K.", "The dispersion's lines are in the reciprocal axes of the conventional cell, and run from Γ up to the wave that doubles the primitive cell. A point with * is interpolated, which is least sure for the lowest branches, and can make a real mode imaginary. At ζ = 0 the longitudinal modes have their shift for that direction. Here the interpolation may well make the lowest modes too soft.", "The remaining notes are on the crystal's structure and ground state.", "The magnetic order is undecided, since the lowest states are too close to rank with confidence.", "Where a spin is spread over several atoms, as here, the gap in r²SCAN+U+rVV10 was mostly from a tenth to nearly all of HSE06's in our tests."]}, "run_times": {"this_property": ["r²SCAN+U+rVV10 single point, 181 runs (spin-polarised): from 13 s (11 atoms, 96 k-points) to 2.5 min (66 atoms, 18 k-points) on 16 vCPUs, summing to 2.0 h.", "PBEsol+U single point, 4 runs (11 atoms, spin-polarised): from 11 s (16 k-points, light settings) to 18 s (40 k-points) on 4 vCPUs (Intel Xeon), summing to 53 s.", "PBEsol+U search for the lowest filling of the orbitals, 2 runs (11 atoms, 12 k-points, spin-polarised, light settings): 11 to 57 s each on 4 vCPUs (Intel Xeon).", "PBEsol+U relaxation, 3 runs (11 atoms, spin-polarised): from 9 s (36 k-points, 2 steps) to 24 s (40 k-points, 10 steps) on 16 vCPUs (AMD EPYC), summing to 51 s.", "PBEsol+U single point with band energies, 3 runs (11 atoms, 128 k-points, spin-polarised): from 14 s (bands at 15 k-points) to 22 s (bands at 140 k-points) on 16 vCPUs (AMD EPYC), summing to 57 s.", "PBEsol+U DFPT permittivity and Born charges with their ground state (11 atoms, 90 k-points, further k-points of its own for the field's response, spin-polarised): 86 s on 16 vCPUs (AMD EPYC).", "phonopy, phonon spectrum and thermal properties from given force constants (11 atoms): 4 s on 4 vCPUs (AMD EPYC).", "phonopy, phonon density of states from given force constants (11 atoms): 2 s on 4 vCPUs (AMD EPYC).", "phonopy, phonon dispersion from given force constants (11 atoms): 2 s on 4 vCPUs (AMD EPYC).", "Together these used 33 vCPU-hours."]}}